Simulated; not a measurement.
{"formula": "HgP2", "space_group": "P-3m1", "property": "relaxed structure and formation energy", "method": {"name": "r²SCAN+rVV10", "program": "our DFT code", "known_error": "On layered crystals in our tests, it missed measured formation enthalpies by 0.08 eV per atom and volumes by 1.9% on average. Its competing phases and elements may have used one too. Put on one zero, their energies agreed within 0.13 meV per atom in nine of ten, but about one magnetic run in fifty ended in another state."}, "notes": ["A learned potential took the relaxation's first steps, and DFT finished it. No distortion of lower symmetry was looked for, except any that an order of spins or orbitals brings, so the crystal may be unstable against one.", "The values with spin–orbit coupling rest on a further run, with no atom moved. All the others leave it out. In our tests on six compounds, our DFT code and VASP differed by 0.01 eV per atom on average in the coupling's effect on the formation energy.", "The hull is built from a list of measured and predicted phases of these elements, in the same method. Most of those were relaxed by a learned potential and then loosely by DFT, which in a few left the potential's cell as it was."], "caution": "Some of these results are doubtful; see the notes after them.", "values": {"formation_energy_eV_per_atom": 0.043, "energy_above_hull_meV_per_atom": 43, "cohesive_energy_eV_per_atom": 2.57, "band_gap_eV": 0.25, "gap_is_direct": false, "least_direct_gap_eV": 0.48, "density_g_per_cm3": 6.36, "volume_Å3_per_atom": 22.85, "magnetic_order": "none", "formation_energy_with_spin_orbit_eV_per_atom": 0.06, "band_gap_with_spin_orbit_eV": 0.15, "least_direct_gap_with_spin_orbit_eV": 0.45, "dimensions_of_bonding": 2, "is_polar": false, "nearest_neighbours_Å": {"P–P": 2.25, "Hg–Hg": 3.26}, "neighbours": {"Hg": "6 Hg at 3.26 Å", "P": "3 P at 2.25 Å"}, "lowest_mixture_of_other_formulas": [{"formula": "P", "share_of_atoms": 0.667}, {"formula": "Hg", "share_of_atoms": 0.333}], "energy_above_that_mixture_meV_per_atom": 43}, "structure": {"cell": {"a": 3.263, "c": 7.433}, "sites": [["Hg", "1a", 0, 0, 0], ["P", "2d", "1/3", "2/3", 0.4174]], "relaxed_in": "r²SCAN+rVV10", "before_relaxation": {"source": "a calculated one from the Alexandria database", "space_group": "P-3m1", "cell": {"a": 3.292, "c": 7.816}, "sites": [["Hg", "1a", 0, 0, 0], ["P", "2d", "1/3", "2/3", 0.4211]]}}, "notes_on_the_results": {"notes": ["With a gap as narrow as this crystal's, r²SCAN+rVV10 can put the wrong valley lowest, as it does in Ge.", "The strongest bonds, judged by their lengths, form layers, and the shortest contact between those is Hg–P at 3.63 Å.", "The formation energy is relative to solid Hg and black P (measured enthalpies usually start from red P or else from white P, which lies higher).", "Another structure of this formula, one built by analogy with a form of CdP₂, in space group Pna2_1, lies 39 meV per atom below the crystal. That structure has a formation energy of 0.003 eV per atom and 22.7 Å³ per atom, and is listed with 12 atoms in its primitive cell. On its own mesh of k-points, that structure's gap is 1.5 eV in r²SCAN+rVV10.", "No moments survive from a start with parallel spins.", "The band gap is indirect, from K to M. The least direct gap lies at K.", "In r²SCAN+rVV10, a gap as narrow as this crystal's is often half the real one, or less."]}, "run_times": {"relaxation_and_ground_state": ["The learned potential PET-MAD, first guess at the structure, which DFT may not use (3 atoms): 10 s on 4 vCPUs (AMD EPYC).", "Our DFT code, r²SCAN+rVV10 single point, 5 runs (3 atoms): from 5 s (243 k-points, light settings) to 7 s (243 k-points, spin-polarised, light settings) on 4 vCPUs (AMD EPYC), summing to 30 s.", "Our DFT code, r²SCAN+rVV10 relaxation, 2 runs (3 atoms, 7 steps): 8 s (243 k-points) and 11 s (576 k-points) on 4 vCPUs (AMD EPYC).", "Our DFT code, r²SCAN+rVV10 single point with band energies, 2 runs (3 atoms, 450 k-points): 6 s (bands at 42 k-points) and 7 s (bands at 207 k-points) on 4 vCPUs (AMD EPYC).", "Our DFT code, r²SCAN+rVV10+SOC single point with band energies (3 atoms, 243 k-points, bands at 8 k-points): 7 s on 4 vCPUs (AMD EPYC).", "Together these used 5.3 vCPU-minutes."]}}